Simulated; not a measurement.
{"series": "Guests put into the same voids of amorphous Ta₄₀W₃₅Si₂₅, in which only the guest changes", "guest": "Ga", "host": "amorphous Ta₄₀W₃₅Si₂₅", "what": "One extra Ga atom, put in turn into each cell's roomiest void and the roomiest that lies 4.5 Å or more from that, and the lowest way that was found out of the place in which it comes to rest. That can be the site of a host atom, which it has pushed away. These are single hops, often uphill or with neighbours moving too, and not a path across the film.", "method": "Plane-wave PAW DFT in our DFT code, in neutral cells at the host's own lattice, with a Gaussian smearing of 0.1 eV and no vibrational terms. r²SCAN relaxed the atoms to about 0.025 eV/Å, and ran climbing-image elastic bands to 0.06, at the one k-point (¼, ¼, ¼) and without the program's default test that a top has only one unstable direction. Its energies are single points with a search for lower electronic states, on a shifted 2×2×2 mesh, with a smooth cutoff centred on 510 eV, and are extrapolated to no smearing. PBEsol and RPBE have the same structures, scaled to the host's volume in that functional, with no relaxation or search of their own, so a very low barrier can come out negative. They start from r²SCAN's state, or for a foreign guest from V to Ni afresh, with a moment on it.", "search": "The learned potential PET-MAD-S 1.6 let the guest fall, up to six times, to any lower state that it found within 2 Å or behind a barrier under 0.3 eV. It then pulled it in up to 16 directions until it rested in a well 2 Å or more away, and relaxed up to six of those paths. r²SCAN ran up to four of the lowest. From r²SCAN's start, another learned potential then made bands to up to 32 points around the guest, and r²SCAN ran up to three of the lowest. Where r²SCAN met a lower start, both searches proposed again from there, for up to six rounds in all. r²SCAN's lowest band from the last start that moves the guest 1.8 Å or more is given, with any that ends in a well preferred.", "definitions": "The solution energy is the cell's with the guest, less the host's and that of an atom of the guest's element. Where the host relaxed to a lower state once the guest was taken out, that state is the reference (host_settled_by_eV). The barrier is the path's top over its start, and the top over the element is the sum of those two. Any settling of the glass along the path counts in its top and end. Where the guest's resting place includes the chief moves of a still lower state, which the same cell reached once a guest was taken out in another run, that one is the reference (host_settled_in_another_run_by_eV). An element's reference is its crystal, relaxed in each functional: orthorhombic (α) Ga. A rate is (kT/h) exp(−barrier/kT), with that prefactor assumed, for a guest that is already at the start. It ignores the hop back, and so is no rate of diffusion. Neighbours lie within 0.45 Å of the sum of the two covalent radii. Charges and volumes are Bader's, and are null where the program warned of unstable basins at or beside the guest, and for Be, whose charges proved erratic. Moments are Hirshfeld's, and in a host that is otherwise no magnet a small one on the cell alone may be an artefact. atoms_near lists those within 3.6 Å of the guest, by their x, y and z from it in Å. band is at the one k-point, and gives each image's distance of the guest from its start in Å, and its energy in eV. Of the other bands, an unfinished one was usually stopped as too high, so its top is no saddle, and one to no well ends under 0.05 eV below its top. band's_warnings are the program's own codes. estimated_change_at_a_relaxed_volume_eV comes from the pressures and the bulk modulus, and isn't included in any value.", "lab_check": "This missed its check. It rests on three loose measurements of Cu's activation energy, with a mark of 25% on average. The last probably includes the energy of solution, and our mean top over the element is 58% under it. We found no value that we could use for amorphous Ta–N, Ta–Si–N, Ti–Si–N, W–N or a carbide. In 32 scored cases in metallic glasses the same barrier was on average 53% off, and too low in all. So these single hops' barriers and rates shouldn't be taken for those of long-range diffusion. No solution energy was checked.", "known_errors": "Sites differ, so in nitrides and carbides a case's mean solution energy has a standard error of about 0.24 eV (34% of its typical size), and its mean barrier one of 0.23 eV (18%). In other hosts those are 0.16 eV (26%) and 0.18 eV (16%). A missed path leaves a barrier too high, and a missed site leaves a solution energy too high and usually its barrier too low. A settling of the glass that no run exposed counts as binding, and leaves a solution energy too low. The later rounds of the search lowered the first round's top by over 0.1 eV in 161 of 791 voids. In 5% of hops the motion across the top is chiefly the host's, so the barrier of the guest's own step may differ. In 15 cases, a search twice as hard from another seed moved 90 solution energies by a mean of 0.24 eV (31% of their mean size): 22 down and 14 up by over 0.1 eV, and at worst by 2.0. It moved 88 barriers by a mean of 0.29 eV (22% of their mean size): 22 down and 24 up by over 0.1 eV, and at worst by 2.5. It moved those 15 cases' mean barriers by a mean of 0.16 eV (12% of their mean size). Going from the one k-point to the mesh moved 1309 barriers of voids and vacancies by a mean of 0.05 eV (5% of their mean size), and a 3×3×3 mesh then moved 16 voids' barriers by a mean of 0.02 eV (1% of their mean size). VASP's r²SCAN, on the same structures, differed from 23 barriers by a mean of 0.005 eV (0.5% of their mean size). The test of a top's order left 13 voids' barriers unchanged, 12 of them in metallic glasses. Three more, in trial cells of nitrides, gave no comparison, as the repeat found a lower start. No larger cell was tried.", "the_host": {"cells": "3 periodic cells with no surface, chosen from four or five for a low energy and no strong Bragg peak, though so small a cell can be partly ordered or demixed. Learned potentials quenched them from the melt (NEP89, under 1 GPa, at about 4 and 60 K/ps). The learned PET-MAD-S 1.6 annealed each briefly and kept whichever of 570 or more local disturbances, swaps of unlike atoms among them, lowered it, and r²SCAN relaxed it to about zero stress. Such a glass can still settle further, and a deposited film can be more porous, less pure or crystalline.", "atoms_in_a_cell": {"Si": 25, "Ta": 40, "W": 35}, "in_r²SCAN_without_spin": {"density_g_cm3": 14.7, "one_cell's_rough_bulk_modulus_GPa": 240, "states_at_the_Fermi_level_per_eV_and_atom": 0.52, "mean_Bader_charges_e": {"Si": -0.92, "Ta": 0.78, "W": -0.23}}}, "over_the_voids": {"solution_energy_eV": {"count": 6, "mean": {"r²SCAN": 0.67, "PBEsol": 0.57, "RPBE": 0.82}, "r²SCAN's_range": [-0.18, 1.26], "r²SCAN's_standard_error": 0.23, "methods'_agreement_beyond_0.05_eV": {"on_each_member's_sign": {"agree": 5, "disagree": 1}, "on_each_pair's_order": {"agree": 15, "disagree": 0}}}, "barrier_eV": {"count": 6, "mean": {"r²SCAN": 1.22, "PBEsol": 1.21, "RPBE": 1.11}, "r²SCAN's_range": [0.43, 2.09], "r²SCAN's_standard_error": 0.23, "methods'_agreement_beyond_0.05_eV": {"on_each_member's_sign": {"agree": 6, "disagree": 0}, "on_each_pair's_order": {"agree": 14, "disagree": 0, "too_close_to_tell": 1}}}, "top_over_the_element_eV": {"count": 6, "mean": {"r²SCAN": 1.89, "PBEsol": 1.78, "RPBE": 1.93}, "r²SCAN's_range": [1.4, 2.19], "r²SCAN's_standard_error": 0.15, "methods'_agreement_beyond_0.05_eV": {"on_each_member's_sign": {"agree": 6, "disagree": 0}, "on_each_pair's_order": {"agree": 11, "disagree": 0, "too_close_to_tell": 4}}}}, "voids": [{"cell": 1, "took_the_site_of_a_host_atom": "Si", "solution_energy_eV": {"r²SCAN": -0.18, "PBEsol": -0.15, "RPBE": 0.11}, "barrier_eV": {"r²SCAN": 2.09, "PBEsol": 2.11, "RPBE": 1.95}, "top_over_the_element_eV": {"r²SCAN": 1.91, "PBEsol": 1.96, "RPBE": 2.06}, "end_over_start_eV": {"r²SCAN": 2.04, "PBEsol": 2.03, "RPBE": 1.95}, "log10_of_the_hop's_rate_per_s": {"100 °C": {"r²SCAN": -15.3, "PBEsol": -15.6, "RPBE": -13.4, "spread": 2.2}, "400 °C": {"r²SCAN": -2.5, "PBEsol": -2.6, "RPBE": -1.4, "spread": 1.2}}, "in_r²SCAN": {"start's_distance_from_the_void_Å": 1.7, "at_the_start": {"neighbours": {"Si": {"count": 1, "shortest_Å": 2.38, "mean_Å": 2.38}, "Ta": {"count": 5, "shortest_Å": 2.56, "mean_Å": 2.81}, "W": {"count": 2, "shortest_Å": 2.63, "mean_Å": 2.76}}, "charge_e": -0.34, "volume_Å³": 15.8, "moment_μB": 0.0, "atoms_near": "Si -2.15 -0.97 0.30; Ta 1.47 0.00 -2.09; W -2.19 1.45 0.13; Ta 2.36 0.79 0.92; Ta -0.69 -0.14 2.70; W -0.68 1.94 -2.03; Ta -1.95 -0.51 -2.20; Si 1.77 -2.26 -0.83; Si 1.03 2.83 -0.06; Ta -0.73 -2.92 -0.59; W 0.73 2.33 2.42"}, "host_atoms_displaced_over_1_Å_at_the_start": {"Si": 1}, "rise_in_the_cell's_pressure_on_insertion_GPa": 1.77, "estimated_change_at_a_relaxed_volume_eV": {"solution_energy": -0.07, "barrier": -0.05}, "at_the_top": {"neighbours": {"Si": {"count": 2, "shortest_Å": 2.31, "mean_Å": 2.36}, "Ta": {"count": 4, "shortest_Å": 2.58, "mean_Å": 2.82}, "W": {"count": 2, "shortest_Å": 2.56, "mean_Å": 2.59}}, "charge_e": -0.41, "volume_Å³": 15.4, "moment_μB": 0.0, "atoms_near": "Si -0.60 -0.61 -2.15; Si 1.53 0.96 1.59; W -0.74 -0.42 2.41; Ta -0.86 -2.43 0.05; W 1.70 1.08 -1.67; Ta 0.24 2.69 -0.11; Ta 1.60 -2.02 -1.50; Ta 2.01 -1.79 1.41; Si -2.87 -1.28 1.39; Ta -1.10 1.87 -2.75; W 3.54 -0.05 0.02"}, "moving_most_across_the_top": "the guest", "at_the_end": {"neighbours": {"Si": {"count": 2, "shortest_Å": 2.39, "mean_Å": 2.4}, "Ta": {"count": 4, "shortest_Å": 2.61, "mean_Å": 2.67}, "W": {"count": 3, "shortest_Å": 2.57, "mean_Å": 2.68}}, "charge_e": -0.65, "volume_Å³": 14.8, "moment_μB": 0.0}, "jump_Å": 3.66, "neighbours_left_behind": 7, "other_atoms_that_moved_over_1_Å": ["Si 2.1"], "band": [[0.0, 0.0], [0.5, 0.29], [1.2, 0.47], [1.6, 0.33], [1.6, 0.53], [1.8, 0.86], [2.0, 1.19], [2.5, 1.87], [3.0, 2.1], [3.4, 1.99], [3.7, 1.94]], "other_bands'_tops_eV": ["2.51", "2.51", "3.17", "3.70 (unfinished)", "4.01 (unfinished)"], "moved_with_spin": false, "rise_in_the_cell's_pressure_from_start_to_top_GPa": 0.61}}, {"cell": 1, "doubts": ["Some of these results are doubtful; see the notes after them."], "solution_energy_eV": {"r²SCAN": 1.1, "PBEsol": 1.02, "RPBE": 1.22}, "barrier_eV": {"r²SCAN": 1.08, "PBEsol": 1.02, "RPBE": 1.06}, "top_over_the_element_eV": {"r²SCAN": 2.17, "PBEsol": 2.04, "RPBE": 2.28}, "end_over_start_eV": {"r²SCAN": 0.12, "PBEsol": 0.17, "RPBE": 0.09}, "log10_of_the_hop's_rate_per_s": {"100 °C": {"r²SCAN": -1.6, "PBEsol": -0.9, "RPBE": -1.4, "spread": 0.7}, "400 °C": {"r²SCAN": 5.1, "PBEsol": 5.5, "RPBE": 5.2, "spread": 0.4}}, "in_r²SCAN": {"start's_distance_from_the_void_Å": 0.6, "at_the_start": {"neighbours": {"Si": {"count": 3, "shortest_Å": 2.26, "mean_Å": 2.4}, "Ta": {"count": 4, "shortest_Å": 2.51, "mean_Å": 2.79}, "W": {"count": 4, "shortest_Å": 2.72, "mean_Å": 2.83}}, "charge_e": -0.33, "volume_Å³": 13.2, "moment_μB": 0.0, "atoms_near": "Si 0.12 -1.40 1.77; Si -0.92 -1.37 -1.69; Ta 1.48 1.57 -1.28; Si -0.39 2.51 0.41; W -2.06 0.93 1.52; Ta -1.70 1.29 -1.75; W 0.44 1.16 2.57; W -2.37 -1.52 0.54; W 1.97 -1.12 -1.80; Ta 2.63 -0.69 1.13; Ta 0.62 -2.89 -0.29; Si 2.48 1.92 1.14; W 0.07 0.01 -3.50"}, "host_atoms_displaced_over_1_Å_at_the_start": {}, "rise_in_the_cell's_pressure_on_insertion_GPa": 1.66, "estimated_change_at_a_relaxed_volume_eV": {"solution_energy": -0.06, "barrier": -0.01}, "at_the_top": {"neighbours": {"Si": {"count": 3, "shortest_Å": 2.27, "mean_Å": 2.47}, "Ta": {"count": 4, "shortest_Å": 2.51, "mean_Å": 2.78}, "W": {"count": 4, "shortest_Å": 2.72, "mean_Å": 2.79}}, "charge_e": -0.37, "volume_Å³": 13.4, "moment_μB": 0.0, "atoms_near": "Si 0.09 -1.45 1.74; Si -0.86 -1.39 -1.74; Ta 1.50 1.61 -1.21; Ta -1.61 1.26 -1.79; W -2.07 0.89 1.54; Si -0.60 2.65 0.42; W -2.26 -1.52 0.47; W 0.44 1.15 2.52; Ta 2.53 -0.72 1.07; W 1.95 -1.15 -1.79; Ta 0.58 -2.99 -0.34; Si 2.58 1.91 1.13"}, "moving_most_across_the_top": "Si, 5.4 Å from the guest", "at_the_end": {"neighbours": {"Si": {"count": 1, "shortest_Å": 2.39, "mean_Å": 2.39}, "Ta": {"count": 5, "shortest_Å": 2.55, "mean_Å": 2.74}, "W": {"count": 2, "shortest_Å": 2.59, "mean_Å": 2.7}}, "charge_e": -0.47, "volume_Å³": 14.9, "moment_μB": 0.0}, "jump_Å": 3.19, "neighbours_left_behind": 9, "other_atoms_that_moved_over_1_Å": ["Ta 1.8"], "band": [[0.0, 0.0], [0.0, 0.04], [0.0], [0.0, 0.37], [0.1, 0.7], [1.1, 0.35], [2.1, -0.82], [2.9, -1.13], [3.0, -0.96], [3.1, 0.12], [3.2, 0.04]], "band's_warnings": ["neb_end_point"], "other_bands'_tops_eV": ["1.14", "1.38", "1.39", "1.14 (unfinished)", "1.34 (unfinished)"], "moved_with_spin": false, "rise_in_the_cell's_pressure_from_start_to_top_GPa": 0.08}, "notes_on_the_results": {"doubts": ["The motion across the top is chiefly that of other atoms, so the barrier of the hopping atom's own step may differ.", "Between its ends the band dips 1.1 eV below both, so the barrier isn't that of leaving the lowest state on the way."]}}, {"cell": 2, "solution_energy_eV": {"r²SCAN": 0.56, "PBEsol": 0.51, "RPBE": 0.7}, "barrier_eV": {"r²SCAN": 1.63, "PBEsol": 1.5, "RPBE": 1.35}, "top_over_the_element_eV": {"r²SCAN": 2.19, "PBEsol": 2.01, "RPBE": 2.05}, "end_over_start_eV": {"r²SCAN": 0.93, "PBEsol": 0.92, "RPBE": 0.77}, "log10_of_the_hop's_rate_per_s": {"100 °C": {"r²SCAN": -9.2, "PBEsol": -7.4, "RPBE": -5.3, "spread": 3.9}, "400 °C": {"r²SCAN": 0.9, "PBEsol": 1.9, "RPBE": 3.0, "spread": 2.1}}, "in_r²SCAN": {"start's_distance_from_the_void_Å": 0.4, "at_the_start": {"neighbours": {"Si": {"count": 2, "shortest_Å": 2.35, "mean_Å": 2.38}, "Ta": {"count": 5, "shortest_Å": 2.54, "mean_Å": 2.75}, "W": {"count": 2, "shortest_Å": 2.48, "mean_Å": 2.58}}, "charge_e": -0.64, "volume_Å³": 14.1, "moment_μB": 0.0, "atoms_near": "Si -0.55 1.42 -1.79; Si -1.70 -1.34 1.07; W -1.14 1.20 1.86; Ta 2.06 0.35 -1.44; Ta 0.92 -0.92 2.25; W 1.57 1.84 1.15; Ta -1.50 -1.09 -1.95; Ta 0.51 -2.65 -0.42; Ta -2.80 1.41 -0.45; W -0.61 3.31 0.21; Si 0.86 -1.67 -2.86; W 3.45 -0.11 0.86"}, "host_atoms_displaced_over_1_Å_at_the_start": {}, "rise_in_the_cell's_pressure_on_insertion_GPa": 1.85, "estimated_change_at_a_relaxed_volume_eV": {"solution_energy": -0.07, "barrier": -0.07}, "at_the_top": {"neighbours": {"Si": {"count": 2, "shortest_Å": 2.5, "mean_Å": 2.55}, "Ta": {"count": 5, "shortest_Å": 2.52, "mean_Å": 2.75}, "W": {"count": 2, "shortest_Å": 2.53, "mean_Å": 2.86}}, "charge_e": -0.43, "volume_Å³": 15.2, "moment_μB": 0.0, "atoms_near": "Si 0.04 1.76 -1.77; Ta -0.93 -0.70 -2.23; W -0.29 1.57 1.96; Si -1.30 -0.74 2.14; Ta 1.50 -0.53 2.11; Ta 1.09 -2.34 -0.63; Ta -2.24 1.83 -0.52; Ta 2.48 0.67 -1.52; W 2.13 2.23 0.83; Ta -3.25 -0.98 -0.59; W -1.49 -3.21 -0.42; Si 1.44 -1.32 -3.01"}, "moving_most_across_the_top": "Si, 2.6 Å from the guest", "at_the_end": {"neighbours": {"Si": {"count": 1, "shortest_Å": 2.37, "mean_Å": 2.37}, "Ta": {"count": 7, "shortest_Å": 2.61, "mean_Å": 2.89}, "W": {"count": 3, "shortest_Å": 2.65, "mean_Å": 2.8}}, "charge_e": -0.49, "volume_Å³": 15.3, "moment_μB": 0.0}, "jump_Å": 2.02, "neighbours_left_behind": 3, "other_atoms_that_moved_over_1_Å": ["Si 1.9", "Ta 1.5"], "band": [[0.0, 0.0], [0.1, 0.13], [0.1, 0.36], [0.1, 0.74], [0.2, 1.16], [0.4, 1.55], [0.7, 1.66], [0.9, 1.61], [1.5, 1.31], [1.9, 1.04], [2.0, 0.98]], "other_bands'_tops_eV": ["3.19", "2.83 (unfinished)", "3.48 (unfinished)"], "moved_with_spin": false, "rise_in_the_cell's_pressure_from_start_to_top_GPa": 0.74}}, {"cell": 2, "solution_energy_eV": {"r²SCAN": 1.26, "PBEsol": 1.13, "RPBE": 1.31}, "barrier_eV": {"r²SCAN": 0.93, "PBEsol": 0.94, "RPBE": 0.83}, "top_over_the_element_eV": {"r²SCAN": 2.19, "PBEsol": 2.07, "RPBE": 2.14}, "end_over_start_eV": {"r²SCAN": -0.47, "PBEsol": -0.36, "RPBE": -0.45}, "log10_of_the_hop's_rate_per_s": {"100 °C": {"r²SCAN": 0.3, "PBEsol": 0.2, "RPBE": 1.7, "spread": 1.5}, "400 °C": {"r²SCAN": 6.2, "PBEsol": 6.1, "RPBE": 6.9, "spread": 0.8}}, "in_r²SCAN": {"start's_distance_from_the_void_Å": 0.6, "at_the_start": {"neighbours": {"Si": {"count": 2, "shortest_Å": 2.4, "mean_Å": 2.53}, "Ta": {"count": 6, "shortest_Å": 2.48, "mean_Å": 2.71}, "W": {"count": 1, "shortest_Å": 2.51, "mean_Å": 2.51}}, "charge_e": -0.76, "volume_Å³": 14.9, "moment_μB": 0.0, "atoms_near": "Si 1.74 -1.02 -1.30; Ta -1.51 1.52 -1.26; W 1.65 1.80 0.61; Ta -0.25 -2.48 0.57; Ta 1.78 -0.64 1.82; Si -2.61 -0.50 -0.05; Ta -1.41 0.41 2.28; Ta -0.75 -1.34 -2.28; Si -0.68 2.76 1.17; Ta 1.16 1.24 -2.63; Si 0.56 3.34 -1.15"}, "host_atoms_displaced_over_1_Å_at_the_start": {}, "rise_in_the_cell's_pressure_on_insertion_GPa": 2.06, "estimated_change_at_a_relaxed_volume_eV": {"solution_energy": -0.09, "barrier": -0.07}, "at_the_top": {"neighbours": {"Si": {"count": 1, "shortest_Å": 2.39, "mean_Å": 2.39}, "Ta": {"count": 5, "shortest_Å": 2.47, "mean_Å": 2.86}, "W": {"count": 1, "shortest_Å": 2.41, "mean_Å": 2.41}}, "charge_e": -0.49, "volume_Å³": 15.7, "moment_μB": 0.0, "atoms_near": "Si -1.44 1.88 0.33; W 2.13 0.56 -0.97; Ta -2.05 -0.56 1.27; Ta 1.66 -1.68 0.94; Ta -1.47 0.26 -2.25; Si 1.23 -1.68 -2.13; Si 0.84 -0.27 2.88; Si 0.37 2.27 -2.35; Ta -0.66 -3.17 -0.61; Ta 0.40 2.48 2.15; Si -2.89 -1.57 -1.12; Ta 2.96 0.81 1.65"}, "moving_most_across_the_top": "the guest", "at_the_end": {"neighbours": {"Si": {"count": 2, "shortest_Å": 2.56, "mean_Å": 2.61}, "Ta": {"count": 6, "shortest_Å": 2.64, "mean_Å": 2.76}, "W": {"count": 2, "shortest_Å": 2.63, "mean_Å": 2.73}}, "charge_e": -0.71, "volume_Å³": 15.9, "moment_μB": 0.0}, "jump_Å": 2.77, "neighbours_left_behind": 6, "other_atoms_that_moved_over_1_Å": ["Si 2.4", "Ta 1.5"], "band": [[0.0, 0.0], [0.2, 0.15], [0.6, 0.49], [1.5], [2.3, 0.47], [2.4, 0.51], [2.4, 0.55], [2.5, 0.36], [2.6, 0.38], [2.7, -0.05], [2.8, -0.43]], "other_bands'_tops_eV": ["0.88", "0.88", "1.43 (unfinished)", "1.57 (unfinished)"], "moved_with_spin": false, "rise_in_the_cell's_pressure_from_start_to_top_GPa": 0.73}}, {"cell": 3, "solution_energy_eV": {"r²SCAN": 0.22, "PBEsol": 0.09, "RPBE": 0.43}, "barrier_eV": {"r²SCAN": 1.18, "PBEsol": 1.14, "RPBE": 1.05}, "top_over_the_element_eV": {"r²SCAN": 1.4, "PBEsol": 1.23, "RPBE": 1.48}, "end_over_start_eV": {"r²SCAN": 0.27, "PBEsol": 0.36, "RPBE": 0.23}, "log10_of_the_hop's_rate_per_s": {"100 °C": {"r²SCAN": -3.1, "PBEsol": -2.5, "RPBE": -1.3, "spread": 1.8}, "400 °C": {"r²SCAN": 4.3, "PBEsol": 4.6, "RPBE": 5.3, "spread": 1.0}}, "host_settled_in_another_run_by_eV": {"r²SCAN": 0.33}, "in_r²SCAN": {"start's_distance_from_the_void_Å": 1.0, "at_the_start": {"neighbours": {"Si": {"count": 1, "shortest_Å": 2.39, "mean_Å": 2.39}, "Ta": {"count": 5, "shortest_Å": 2.55, "mean_Å": 2.69}, "W": {"count": 2, "shortest_Å": 2.88, "mean_Å": 2.93}}, "charge_e": -0.58, "volume_Å³": 16.0, "moment_μB": 0.0, "atoms_near": "Si 1.00 2.11 0.49; Ta 1.41 0.82 -1.97; Ta -2.50 0.07 0.59; Ta 0.25 -1.81 1.91; Ta 0.17 -2.54 -0.86; W 2.63 -1.14 0.24; W -1.39 0.20 -2.64; Ta -0.50 1.40 2.62; Si 1.82 0.21 2.60; Si -2.39 -1.85 -1.38; Si -2.26 2.09 -1.42"}, "host_atoms_displaced_over_1_Å_at_the_start": {"Si": 1, "Ta": 1}, "rise_in_the_cell's_pressure_on_insertion_GPa": 1.32, "estimated_change_at_a_relaxed_volume_eV": {"solution_energy": -0.05, "barrier": 0.0}, "at_the_top": {"neighbours": {"Si": {"count": 2, "shortest_Å": 2.46, "mean_Å": 2.48}, "Ta": {"count": 7, "shortest_Å": 2.6, "mean_Å": 2.93}, "W": {"count": 1, "shortest_Å": 2.86, "mean_Å": 2.86}}, "charge_e": -0.38, "volume_Å³": 15.8, "moment_μB": 0.0, "atoms_near": "Si 0.95 -0.90 2.08; Si -1.78 0.95 -1.48; Ta 0.27 -0.25 -2.57; Ta -1.44 0.37 2.18; Ta 2.58 0.29 -1.02; W 1.72 -2.23 -0.48; Ta 1.60 1.51 1.90; Ta -0.63 -2.79 1.10; Ta -0.98 2.95 0.70; Ta -3.09 -1.11 -0.22; W 1.79 2.87 -0.49"}, "moving_most_across_the_top": "the guest", "at_the_end": {"neighbours": {"Si": {"count": 2, "shortest_Å": 2.47, "mean_Å": 2.56}, "Ta": {"count": 6, "shortest_Å": 2.6, "mean_Å": 2.72}, "W": {"count": 1, "shortest_Å": 2.76, "mean_Å": 2.76}}, "charge_e": -0.55, "volume_Å³": 15.3, "moment_μB": 0.0}, "jump_Å": 2.18, "neighbours_left_behind": 5, "other_atoms_that_moved_over_1_Å": ["Si 2.3", "Si 1.3", "Ta 1.3"], "band": [[0.0, 0.0], [0.2, 0.56], [0.4, 0.92], [0.5, 0.98], [1.0, 1.11], [1.6, 1.19], [2.1, 0.97], [2.2, 0.63], [2.2, 0.44]], "other_bands'_tops_eV": ["1.22", "1.22", "1.22", "1.41 (unfinished)", "1.49 (unfinished)", "1.49 (unfinished)"], "moved_with_spin": false, "rise_in_the_cell's_pressure_from_start_to_top_GPa": -0.04}}, {"cell": 3, "doubts": ["Some of these results are doubtful; see the notes after them."], "solution_energy_eV": {"r²SCAN": 1.04, "PBEsol": 0.82, "RPBE": 1.15}, "barrier_eV": {"r²SCAN": 0.43, "RPBE": 0.4}, "top_over_the_element_eV": {"r²SCAN": 1.47, "PBEsol": 1.37, "RPBE": 1.56}, "end_over_start_eV": {"r²SCAN": 0.07, "PBEsol": 0.22, "RPBE": 0.13}, "log10_of_the_hop's_rate_per_s": {"100 °C": {"r²SCAN": 7.1, "PBEsol": 5.6, "RPBE": 7.4, "spread": 1.8}, "400 °C": {"r²SCAN": 9.9, "PBEsol": 9.1, "RPBE": 10.1, "spread": 1.0}}, "host_settled_by_eV": {"r²SCAN": 0.33}, "in_r²SCAN": {"start's_distance_from_the_void_Å": 0.7, "at_the_start": {"neighbours": {"Si": {"count": 3, "shortest_Å": 2.43, "mean_Å": 2.53}, "Ta": {"count": 3, "shortest_Å": 2.54, "mean_Å": 2.63}, "W": {"count": 3, "shortest_Å": 2.69, "mean_Å": 2.74}}, "charge_e": -0.42, "volume_Å³": 14.3, "moment_μB": 0.0, "atoms_near": "Si 0.70 -1.18 -2.00; Ta -1.67 -0.81 1.74; Si 0.79 -0.60 2.36; Ta -0.42 1.31 -2.15; Si 1.06 1.80 1.58; W -1.38 2.16 0.81; W 2.29 0.97 -1.03; Ta 1.49 -2.31 0.50; W -2.02 -1.02 -1.69"}, "host_atoms_displaced_over_1_Å_at_the_start": {"Si": 1}, "rise_in_the_cell's_pressure_on_insertion_GPa": 1.36, "estimated_change_at_a_relaxed_volume_eV": {"solution_energy": -0.06, "barrier": -0.06}, "at_the_top": {"neighbours": {"Si": {"count": 1, "shortest_Å": 2.31, "mean_Å": 2.31}, "Ta": {"count": 4, "shortest_Å": 2.52, "mean_Å": 2.71}, "W": {"count": 3, "shortest_Å": 2.47, "mean_Å": 2.75}}, "charge_e": -0.65, "volume_Å³": 15.4, "moment_μB": 0.0, "atoms_near": "Si 1.43 0.77 -1.64; W -1.91 0.73 -1.39; Ta 2.19 -0.70 1.03; Ta -1.39 -2.12 0.26; Ta -1.20 1.22 1.94; W 1.47 -1.93 -1.34; W -0.82 -1.36 -2.54; Ta -0.19 2.86 -1.40; Si 1.33 1.30 2.66; Si 0.82 2.99 1.05; Si -3.26 -0.04 0.46; Ta 0.37 -1.45 3.11"}, "moving_most_across_the_top": "the guest", "at_the_end": {"neighbours": {"Si": {"count": 1, "shortest_Å": 2.52, "mean_Å": 2.52}, "Ta": {"count": 5, "shortest_Å": 2.49, "mean_Å": 2.72}, "W": {"count": 3, "shortest_Å": 2.66, "mean_Å": 2.8}}, "charge_e": -0.68, "volume_Å³": 15.7, "moment_μB": 0.0}, "jump_Å": 2.42, "neighbours_left_behind": 5, "other_atoms_that_moved_over_1_Å": ["Si 1.3", "Ta 1.1"], "band": [[0.0, 0.0], [0.2, 0.17], [0.5, 0.38], [0.9, 0.31], [1.1, 0.36], [1.5, 0.49], [1.9], [2.1, 0.37], [2.4, 0.14]], "other_bands'_tops_eV": ["0.54", "0.54", "1.10 (unfinished)", "1.61 (unfinished)"], "moved_with_spin": false, "rise_in_the_cell's_pressure_from_start_to_top_GPa": 0.73}, "notes_on_the_results": {"doubts": ["The host settled by 0.3 eV around this guest, so its cell is no longer quite the one that other guests met."]}}], "run_times": ["a search for paths on the learned potential PET-MAD-S 1.6 (101 atoms): 2,640 s on 16 vCPUs (AMD EPYC).", "r²SCAN relaxations and elastic bands in our DFT code, for a guest in a void, 18 runs (101 atoms): 38 to 102 s each on one H100.", "searches for saddles and their ends with a learned potential, and not DFT, 9 runs (101 atoms): 31 to 67 s each on one shared H100.", "a search for paths on the learned potential PET-MAD-S 1.6, 3 runs (101 atoms): 1,257 to 1,703 s each on 4 vCPUs (AMD EPYC).", "searches for lower electronic states, and single points in r²SCAN, PBEsol and RPBE, in our DFT code, 8 runs (100 to 101 atoms): 41 to 135 s each on one H100.", "r²SCAN relaxation of an element's crystal in our DFT code (4 atoms): 23 s on 8 vCPUs (AMD EPYC).", "PBEsol relaxation of an element's crystal in our DFT code (4 atoms): 18 s on 8 vCPUs (AMD EPYC).", "RPBE relaxation of an element's crystal in our DFT code (4 atoms): 18 s on 8 vCPUs (AMD EPYC).", "searches for lower electronic states, and single points in r²SCAN, PBEsol and RPBE, in our DFT code, 2 runs (100 atoms): 38 to 43 s each on one H200."]}